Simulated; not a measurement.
{"formula": "Sr2MnNbO6", "space_group": "C2/c", "property": "refractive index and optical absorption", "method": {"name": "r²SCAN+U by independent particles, moved to HSE06's gap, without excitons, local fields, phonons or spin–orbit coupling", "program": "dft", "known_error": "We have no test on magnets, and in our tests on 54 other crystals with direct gaps over 1.2 eV, it missed the refractive index measured below the gap by 3% on average."}, "notes": ["The onsets share the error of HSE06's gap. In our tests on 44 magnetic insulators of 3d metals, HSE06 missed the measured gap, mostly an edge of absorption, by 0.7 eV on average, and was usually too wide.", "The remaining notes are on the crystal's structure and ground state.", "In our tests on oxides, the gap in r²SCAN with a U missed measured ones by 0.5 eV on average, and was about as often too wide as too narrow.", "r²SCAN+U can choose the wrong magnetic order, or give one to a crystal that really has none."], "caution": "Some of these results are doubtful; see the notes after them.", "structure": {"cell": {"a": 9.637, "b": 5.678, "c": 9.622, "beta": 107.59}, "sites": [["Sr", "8f", 0.1249, 0.2506, 0.6253], ["Mn", "4c", 0.25, 0.25, 0], ["Nb", "4e", 0, 0.2602, 0.25], ["O", "8f", 0.1049, 0.0307, 0.3872], ["O", "8f", 0.1144, 0.4778, 0.8832], ["O", "8f", 0.1519, 0.2729, 0.1484]], "relaxed_in": "r²SCAN+U (U = 1.7 eV on Mn)", "starting_structure": "a calculated one from the Materials Project"}, "values": {"refractive_index_at_long_wavelengths": 2.17, "electronic_permittivity": 4.7, "refractive_index_at_589_nm": 2.27, "refractive_index_at_589_nm_by_polarisation": {"at 25° from a": 2.23, "along b": 2.27, "at 42° from c": 2.31}, "birefringence_at_long_wavelengths": 0.046, "birefringence_at_589_nm": 0.077, "abbe_number": null, "onset_of_direct_absorption_at_1_per_μm_eV": 2.85, "onset_above_band_gap_eV": 0.13, "onset_of_direct_absorption_at_10_per_μm_eV": 3.16, "direct_absorption_at_589_nm_per_μm": 0, "efficiency_of_an_ideal_solar_cell_0.5_μm_thick_by_direct_absorption_percent": 6.6}, "ground_state": {"method": "r²SCAN+U", "program": "dft", "energy_above_hull_meV_per_atom": 0, "magnetic_order": "antiferromagnetic"}, "notes_on_the_results": {"notes": ["Every transition is moved up by 1.48 eV, which makes the least direct gap 2.72 eV, as in HSE06. That is also its band gap.", "The transition across r²SCAN+U's least direct gap is forbidden or nearly so: its Kane energy 2|p|²/m is under 0.01 eV. The first transition at that point whose mean Kane energy is 1 eV or more lies 2.36 eV higher.", "Some polarisation reaches 1 per μm at 2.80 eV, and at 3.14 eV all of them do, a spread of 0.34 eV. The first polarisation lies at 50° from c and the last at 36° from c, 86° apart.", "Up to 10 eV, the mean ε₂, smoothed by 0.1 eV, has peaks of 3.2 at 3.3 eV, 2.0 at 5.0 eV and 7.2 at 6.7 eV.", "The mean index rises by 0.1131 from 656 to 486 nm, for an Abbe number of 11.3, which doesn't count, since the crystal absorbs at or near those wavelengths.", "Sunlight (AM1.5G) offers 3.8 mA/cm² above the band gap of 2.72 eV, of which a film 500 nm thick on a mirror, with no reflection at its front, absorbs 3.0. With only the radiative loss of a perfect absorber with that gap, a film's efficiency would be 6.6%. That is as uncertain as the absorption near the edge.", "The shift exceeds the gap that it corrects, so the strength of the absorption near the edge is uncertain. Where that absorption is strong, the index is uncertain too, even at long wavelengths. In a magnet one shift for all transitions is crude, and those within an ion's own shell, which colour many such crystals, are missing."]}, "run_times": {"this_property": ["HSE06 single point with band energies (40 atoms, 18 k-points, bands at 7 k-points, spin-polarised): 62 s on 32 vCPUs (Intel Xeon).", "r²SCAN+U single point with independent-particle optics (40 atoms, 96 k-points, 48-point k-mesh for the optics, 360 bands, k·p interpolation between the k-points, spin-polarised): 4.2 min on 16 vCPUs (AMD EPYC).", "r²SCAN+U single point with independent-particle optics (40 atoms, 96 k-points, 1 k-point for the optics, 130 empty bands, spin-polarised): 2.0 min on 16 vCPUs (AMD EPYC).", "Together these used 2.2 vCPU-hours."]}}